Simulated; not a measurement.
{"formula": "K2SrZrSe4", "space_group": "P2/m", "property": "refractive index and optical absorption", "method": {"name": "r²SCAN+rVV10 by independent particles, moved to HSE06's gap, without excitons, local fields, phonons or spin–orbit coupling", "program": "dft", "known_error": "In our tests on 54 crystals with direct gaps over 1.2 eV, it missed the refractive index measured below the gap by 3% on average, while Abbe numbers were about a quarter too high, and absorption near the edge was often only half the measured."}, "notes": ["The onsets share the error of HSE06's gap. In our tests on 150 semiconductors to which it gave 1 to 4 eV, HSE06 missed the measured gap by 0.3 eV on average, and was up to about 1 eV too narrow in ionic ones."], "caution": "Some of these results are doubtful; see the notes after them.", "values": {"refractive_index_at_long_wavelengths": 2.41, "electronic_permittivity": 5.81, "refractive_index_at_589_nm": 2.69, "refractive_index_at_589_nm_by_polarisation": {"at 41° from c": 2.46, "along b": 2.77, "at 24° from a": 2.84}, "birefringence_at_long_wavelengths": 0.226, "birefringence_at_589_nm": 0.372, "abbe_number": null, "onset_of_direct_absorption_at_1_per_μm_eV": 1.82, "onset_above_band_gap_eV": 0.25, "onset_of_direct_absorption_at_10_per_μm_eV": 2.9, "direct_absorption_at_589_nm_per_μm": 2.1, "efficiency_of_an_ideal_solar_cell_0.5_μm_thick_by_direct_absorption_percent": 22.0}, "structure": {"cell": {"a": 7.411, "b": 4.153, "c": 7.875, "beta": 107.21}, "sites": [["K", "1a", 0, 0, 0], ["K", "1e", 0.5, 0.5, 0], ["Sr", "1f", 0, 0.5, 0.5], ["Zr", "1g", 0.5, 0, 0.5], ["Se", "2m", 0.2726, 0, 0.7096], ["Se", "2n", 0.2919, 0.5, 0.2979]], "relaxed_in": "r²SCAN+rVV10", "starting_structure": "a calculated one from the Alexandria database"}, "ground_state": {"method": "r²SCAN+rVV10", "program": "dft", "energy_above_hull_meV_per_atom": 27, "magnetic_order": "none"}, "notes_on_the_results": {"notes": ["Every transition is moved up by 0.48 eV, which makes the least direct gap 1.57 eV, as in HSE06. That is also its band gap.", "The transition across r²SCAN+rVV10's least direct gap, at Γ, is weak: its Kane energy 2|p|²/m is 0.14 eV, as a mean over polarisations. The first transition at that point whose mean Kane energy is 1 eV or more lies 1.16 eV higher.", "Some polarisation reaches 1 per μm at 1.63 eV, and at 2.72 eV all of them do, a spread of 1.08 eV. The first polarisation lies along b and the last at 22° from c, 90° apart. In between, the strongest absorption falls back to 2.0 per μm, at 2.44 eV.", "Up to 9 eV, the mean ε₂, smoothed by 0.1 eV, has peaks of 0.56 at 2.2 eV, 10 at 3.2 eV, 6.4 at 6.1 eV and 5.0 at 7.0 eV.", "Light of 589 nm lies above the direct gap, so the index there is the real part of a complex one, which we haven't tested and which can change fast with the wavelength. The mean index rises by 0.2675 from 656 to 486 nm, for an Abbe number of 6.3, which doesn't count, since the crystal absorbs at or near those wavelengths.", "Sunlight (AM1.5G) offers 26.7 mA/cm² above the band gap of 1.57 eV, of which a film 500 nm thick on a mirror, with no reflection at its front, absorbs 19.0. With only the radiative loss of a perfect absorber with that gap, a film's efficiency would be 22.0%.", "Spin–orbit coupling, which is left out, narrows the band gap by 0.06 eV, and may move the onsets by as much.", "The remaining notes are on the crystal's structure and ground state.", "At its size, the gap in r²SCAN+rVV10 is typically 20 to 40% too narrow, by our tests, and can be under half the real one."]}, "run_times": {"this_property": ["HSE06 single point with band energies (8 atoms, 72 k-points, bands at 5 k-points): 14 s on 16 vCPUs (AMD EPYC).", "r²SCAN+rVV10 single point with independent-particle optics (8 atoms, 72 k-points, 36-point k-mesh for the optics, 104 bands, k·p interpolation between the k-points): 62 s on 4 vCPUs (Intel Xeon).", "r²SCAN+rVV10 single point with independent-particle optics (8 atoms, 72 k-points, 1 k-point for the optics, 24 empty bands): 28 s on 4 vCPUs (Intel Xeon).", "Together these used 9.7 vCPU-minutes."]}}